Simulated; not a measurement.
{"formula": "LaTh3N4", "space_group": "Cmmm", "property": "orbital make-up of the electronic states", "method": {"name": "r²SCAN, with Löwdin's projections of the states", "program": "our DFT code", "known_error": "In our tests on 61 crystals, our DFT code and VASP agreed within 0.05 eV on a centre and 1 point on a share nine times in ten, but another choice of orbitals often changes a share by 10 to 60% of itself, and typically moves a centre by 0.1 eV, or by 0.3 for an early metal's d and 0.7 for a metal's p."}, "notes": ["Our DFT code projects the states on free atoms' orbitals, made orthogonal by Löwdin's method, and our own script averages over energy, so counts and shares are approximate.", "A shell's centre is the mean energy of the middle 80% of its filled states, over all its element's atoms, and its marks are the means around their 10% and 90% points. Its count includes its share of the bonds, so a formally empty shell has one too.", "What a shell has below the lowest energy that is counted, as in the 2s bands of N, O and F, is left out, so its count can be short.", "Energies are from the Fermi level, and states are counted down to −12 eV. A shell may have gaps between its marks, so its centre is a mean and needn't be a level. Weight in a distant band can pull a mark far out, and the centre too.", "Densities of states are of both spins, and are converged to about 5%, except beside narrow peaks and in dips. Those at the Fermi level are averaged over about 0.1 eV, so beside a steep edge they take in its tail.", "The rest of the states lies in shells that aren't named, such as most elements' outer s, or in no orbital, as between the atoms. Most metals' empty p shells aren't projected on, so their neighbours' counts and shares take in part of that weight.", "The d shells of La and Th are wide enough to take in part of the neighbours' states, so their weight in the filled states and at the Fermi level can be too high.", "The f shell of La is empty in the free atom, so its count is mixed in from other states, and its weight in the filled states and at the Fermi level depends much on the projection.", "The f shell of Th is empty in the free atom, so its count is mixed in from other states, and its weight in the filled states and at the Fermi level depends much on the projection.", "These states are calculated without spin–orbit coupling, which would split Th 5f and Th 6d."], "structure": {"cell": {"a": 7.351, "b": 10.4, "c": 3.676}, "sites": [["La", "2a", 0, 0, 0], ["Th", "2b", 0.5, 0, 0], ["Th", "4f", 0.25, 0.25, 0.5], ["N", "4h", 0.2665, 0, 0.5], ["N", "4i", 0, 0.2575, 0]], "relaxed_in": "r²SCAN", "starting_structure": "a calculated one from the Alexandria database"}, "values": {"filled_shells": {"La 5d": {"electrons_per_atom": 1.7, "centre_eV": -2.43, "lower_mark_eV": -4.5, "upper_mark_eV": -0.3}, "La 4f": {"electrons_per_atom": 0.2, "centre_eV": -2.42, "lower_mark_eV": -4.3, "upper_mark_eV": -0.3}, "Th 6d": {"electrons_per_atom": 1.9, "centre_eV": -3.03, "lower_mark_eV": -4.7, "upper_mark_eV": -0.5}, "Th 5f": {"electrons_per_atom": 0.6, "centre_eV": -2.54, "lower_mark_eV": -4.3, "upper_mark_eV": -0.3}, "N 2p": {"electrons_per_atom": 3.9, "centre_eV": -3.4, "lower_mark_eV": -4.6, "upper_mark_eV": -2.3}}, "states_at_the_fermi_level_per_eV_per_atom": 0.38, "mean_states_per_eV_per_atom_in_ranges_from_the_fermi_level": {"−1.5 to 0 eV": 0.24, "−0.3 to 0 eV": 0.33, "0 to 0.3 eV": 0.42, "0 to 1.5 eV": 0.44}, "shares_at_the_fermi_level_percent": {"Th 6d": 40, "Th 5f": 26, "La 5d": 22, "N 2p": 7, "La 4f": 3, "the rest": 2}, "states_at_the_fermi_level_per_eV_per_atom_of_its_element": {"La 5d": 0.66, "La 4f": 0.088, "Th 6d": 0.4, "Th 5f": 0.26, "N 2p": 0.052}}, "ground_state": {"method": "r²SCAN", "program": "our DFT code", "energy_above_hull_meV_per_atom": 8, "magnetic_order": "none"}, "notes_on_the_results": {"notes": ["Within 1.5 eV of the Fermi level the density of states, per eV and atom and averaged over about 0.1 eV, is highest (0.49) at the upper end of that range. Within 1.5 eV of the Fermi level it is lowest (0.14) at −1.35 eV."]}, "run_times": {"this_property": ["Our DFT code, r²SCAN single point with density of states (8 atoms, 360 k-points, 2,178-point k-mesh for the density of states): 12 s on 16 vCPUs (AMD EPYC)."]}}